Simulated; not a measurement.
{"formula": "CaB4S7", "space_group": "Pmn2_1", "property": "point defect", "of": {"defect": "N on S's site", "site": ["S", "4b", 0.2402, 0.8385, 0.5111]}, "method": {"name": "r²SCAN supercell at one k-point, searched from several starting structures in PBEsol, corrected for its size, and set against HSE06's band edges", "program": "VASP 6.6.1, with our DFT code for the band edges and the permittivity, and pydefect 0.10.1 for the correction", "known_error": "Twenty-four acceptors' levels were 0.26 eV from measured ones on average, and mostly too deep, and localised holes were up to 0.8 eV too deep; formation energies were 0.5 eV off for Schottky and Frenkel pairs, nearly all in halides, and a like calculation of neutral oxygen vacancies was 0.8 eV off."}, "notes": ["The remaining notes are on the crystal's structure and ground state.", "The gap in r²SCAN is typically 20 to 30% too narrow, by our tests."], "caution": "Some of these results are doubtful; see the notes after them.", "values": {"host_band_gap_eV": 3.77, "stable_charges": [0, -1], "further_charges_may_be_stable": true, "transition_levels": [{"charges": "0/-1", "above_valence_band_eV": 0.59, "below_conduction_band_eV": 3.19, "kind": "hole localised at the defect"}], "formation_energy_with_fermi_level_at_valence_band_top_eV": {"+1": 2.85, "0": 2.65, "-1": 3.23}, "formation_energy_with_fermi_level_in_mid_gap_eV": 1.35, "growth_for_these_energies": {"favours_the_defect": "most", "chemical_potentials_from_elements_at_0_K_eV": {"N": -1.89, "S": -0.25}, "in_equilibrium_with": ["the phases into which the crystal would decompose, in its place", "solid B₂S₃ from our own calculations", "solid BN from the Materials Project", "solid BS₂"]}, "unpaired_electrons": {"0": 1, "-1": 0}, "capture_of_a_carrier": {"charge_before": 0, "captures": "electron", "zero_phonon_line_eV": 3.19, "relaxation_energy_eV": 0.39, "mean_phonon_energy_meV": 51, "huang_rhys_factor": 7.6, "classical_barrier_to_nonradiative_capture_eV": 5.02, "emission_peak_if_radiative_eV": 2.8, "emission_width_at_300_K_eV": 0.38}}, "structure": {"cell": {"a": 13.165, "b": 5.469, "c": 5.27}, "sites": [["Ca", "2a", 0, 0.1569, 0], ["B", "4b", 0.1228, 0.6694, 0.3721], ["B", "4b", 0.2475, 0.1744, 0.389], ["S", "2a", 0, 0.8238, 0.4878], ["S", "4b", 0.1232, 0.3328, 0.4668], ["S", "4b", 0.1255, 0.7124, 1.0106], ["S", "4b", 0.2402, 0.8385, 0.5111]], "relaxed_in": "r²SCAN", "starting_structure": "a calculated one from the Alexandria database"}, "ground_state": {"method": "r²SCAN", "program": "our DFT code", "energy_above_hull_meV_per_atom": 43, "magnetic_order": "none"}, "notes_on_the_results": {"notes": ["Charges from +1 to −1 were calculated, in a supercell of 96 atoms whose images lie 10.9 Å apart. There, at one mean-value k-point, away from Γ, VASP relaxed 13 defect structures with PBEsol, and then, with r²SCAN, the best at each charge that the defect held. A relaxation stops, often at its first step in the second functional, once it is predicted to gain under 4 meV more in the first or 8 meV in the second, and that gain is counted. One that runs out of steps may have up to 50 meV left. The size correction (after Kumagai and Oba) uses a static permittivity of 11.1 to 17.9 by axis. Of three sites it is on the one that is lowest at a charge of −1, by 0.49 and 0.63 eV in PBEsol. Its other charges were started only there, and on another site its levels may differ. Of the four sites that S has, only three were calculated.", "Aligned by the mean electrostatic potential, HSE06's valence-band top lies 0.44 eV below r²SCAN's, and its conduction-band bottom 0.23 eV above r²SCAN's, whose gap is 3.11 eV with the supercell's settings. Unless it is said below, a deep level stays put while those edges move, so its depth changes by that edge's shift.", "At the level (0/−1) the hole is localised on a single S (one with 2 B and 2 Ca neighbours). Its energy is taken from the orbital that it empties, in the distorted cell with that orbital filled, since r²SCAN would spread it out, and moves with the valence-band top from r²SCAN to HSE06. It isn't known whether the defect can turn positive, since no starting structure put a second hole into the first one's distortion.", "At a charge of −1, it has 3 B at 1.51 to 1.54 Å, where S had 3 B at 1.94 to 2.00 Å, and lies 0.4 Å off the site. At a charge of 0 the defect has the localised hole. 54% of its orbital is on one S, with 14% on another S nearby. The first S's 2 bonds to B, of 1.92 Å, lengthen by between 0.02 and 0.04 Å, and its 2 bonds to Ca, of 3.18 to 3.23 Å, lengthen by between 0.18 and 0.45 Å.", "At a charge of +1 it or the atoms near it can rearrange, but the best such structure that was found misses being stable by 0.20 eV where it comes nearest: it has 2 B at 1.47 to 1.55 Å and 1 S at 1.78 Å, where S had 3 B at 1.94 to 2.00 Å (of which 1 B is now 3.20 Å away), and lies 0.8 Å off the site.", "These energies put the crystal 43 meV per atom above its competing phases of other formulas, so it is taken as level with them, which narrows the chemical potentials' range or fixes them.", "At a charge of 0 the defect can capture an electron from the conduction-band bottom, which frees 3.19 eV. The atoms then move, by 3.0 amu^½ Å in mass-weighted distance, and give 0.39 eV to phonons, so the emission peaks at 2.80 eV. Of that relaxation, 0.14 eV is the correction for the cell's size, mostly for the ions' polarisation beyond it. The motion and its forces are only those within the cell. By the forces that set off that motion, the phonons' mean energy is 51 meV, and so the Huang–Rhys factor is 7.6. That makes the band 0.33 eV wide at half its height in the cold, and 0.38 eV at 300 K. The two states' parabolas cross 5.0 eV up, which is the classical barrier to capture without light. Any error in HSE06's gap passes into these energies. Stiff modes rule the phonons' mean energy, so the Huang–Rhys factor is a lower bound. In our tests in GaN, this method's emission peaks were 0.15 to 0.9 eV too low.", "By this method a hole also traps itself in the perfect crystal, by 0.28 eV, so no more than the rest of its depth binds it to the defect.", "N₂ is taken as no richer than at 1000 K and 1 bar, and all else is at 0 K. With the Fermi level less than 0.54 eV below the conduction-band bottom its energy is below zero, so it would form until it had pushed the Fermi level back.", "Only the nearest neighbours are listed, so longer bonds may be left out. HSE06 often makes so wide a gap too narrow, by a few tenths of an eV or, in the widest, by over 2 eV, so levels may lie further from one edge or both than is given, and one just inside the true gap may be missed. The edges' error also passes into the formation energies of charged states, and of those with a shallow or localised carrier."]}, "run_times": {"this_property": ["Our DFT code, r²SCAN single point (24 atoms, 36 k-points): 22 s on 4 vCPUs (Intel Xeon).", "Our DFT code, HSE06 single point with band energies (24 atoms, 18 k-points, bands at 6 k-points): 99 s on 16 vCPUs (AMD EPYC).", "Our DFT code, r²SCAN single point with band energies (24 atoms, 64 k-points, bands at 4 k-points): 52 s on 4 vCPUs (Intel Xeon).", "Our DFT code, r²SCAN DFPT Γ-point phonons, permittivity and Born charges with their ground state (24 atoms, 36 k-points, further k-points of its own for the field's response): 71 s on 16 vCPUs (AMD EPYC).", "Our DFT code, r²SCAN DFPT Γ-point phonons with their ground state (24 atoms, 100 k-points): 90 s on 16 vCPUs (AMD EPYC).", "pydefect, finite-size charge corrections, 24 runs: 3 to 8 s each on 4 vCPUs (AMD EPYC), summing to 1.7 min.", "Its runs, timed or not, include those on the perfect crystal, and any on an element, but not those behind its hull of competing phases."]}}